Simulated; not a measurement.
{"formula": "TbCr4Al8", "space_group": "I4/mmm", "property": "Raman spectrum", "method": {"name": "harmonic modes at Γ, from force constants by displacements in r²SCAN", "program": "Our DFT code, with our own scripts for the modes and their symmetries", "known_error": "In our tests on 8 metals, half of 23 measured Raman lines were met within 2.1%, but three were 13 to 15% off."}, "notes": ["The lines' areas aren't calculated.", "Scattering by magnons is left out.", "The k-points can move a metal's low modes far: in our tests a denser mesh raised one by half in one metal, and made a large imaginary one real in another.", "Our tests of these vibrations against measurement had no crystal with a partly filled 4f shell in the core.", "The remaining notes are on the crystal's structure and ground state.", "Tb is calculated as trivalent, with its 4f electrons held in the core, so their moment and levels are left out. Its PAW file is pslibrary's, regenerated with an added f projector that was set by agreement with VASP.", "r²SCAN can give a metal moments that are too large, or that the real one lacks, and can choose the wrong order."], "caution": "Some of these results are doubtful; see the notes after them.", "structure": {"cell": {"a": 9.017, "c": 5.19}, "sites": [["Tb", "2a", 0, 0, 0], ["Cr", "8f", 0.25, 0.25, 0.25], ["Al", "8i", 0.3488, 0, 0], ["Al", "8j", 0.2745, 0.5, 0]], "relaxed_in": "r²SCAN", "starting_structure": "a calculated one from the Materials Project"}, "values": {"lines_allowed_by_symmetry": 8, "strongest_line_cm-1": null, "strongest_line_percent_of_area": null, "strongest_line_efficiency_1e-9_per_cm_per_sr": null, "total_efficiency_1e-9_per_cm_per_sr": null, "lines": [{"frequency_cm-1": 180, "symmetry": "B1g", "kinetic_energy_and_motion": "Al 100%"}, {"frequency_cm-1": 185, "symmetry": "Eg", "kinetic_energy_and_motion": "Al 100%"}, {"frequency_cm-1": 234, "symmetry": "A1g", "kinetic_energy_and_motion": "Al 100%"}, {"frequency_cm-1": 262, "symmetry": "B2g", "kinetic_energy_and_motion": "Al 100%"}, {"frequency_cm-1": 295, "symmetry": "Eg", "kinetic_energy_and_motion": "Al 100%"}, {"frequency_cm-1": 303, "symmetry": "B1g", "kinetic_energy_and_motion": "Al 100%"}, {"frequency_cm-1": 314, "symmetry": "A1g", "kinetic_energy_and_motion": "Al 100%"}, {"frequency_cm-1": 344, "symmetry": "B2g", "kinetic_energy_and_motion": "Al 100%"}], "optical_modes_by_where_symmetry_allows_them": {"Raman": "2A1g + 2B1g + 2B2g + 2Eg", "infrared": "4A2u + 7Eu", "neither Raman nor infrared": "A1u + 2A2g + 2B1u + 3B2u"}}, "ground_state": {"method": "r²SCAN", "program": "our DFT code", "energy_above_hull_meV_per_atom": 0, "magnetic_order_without_4f_moments": "antiferromagnetic"}, "notes_on_the_results": {"notes": ["In r²SCAN the crystal has no gap, so any laser would be in resonance.", "A separate calculation of its harmonic spectrum, by frozen waves, found no imaginary mode at its own wavevectors."]}, "run_times": {"this_property": ["Our DFT code, r²SCAN finite-difference Γ-point phonons with their ground state (26 atoms, 250 k-points, spin-polarised): 27 min on 16 vCPUs (Intel Xeon)."]}}